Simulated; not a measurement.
{"formula": "Ba2NdSbO6", "space_group": "Fm-3m", "property": "elastic stiffness", "method": {"name": "r²SCAN, from the stresses under strains of about 1% with the atoms relaxed, at 0 K", "program": "our DFT code", "known_error": "In our tests of r²SCAN on semiconductors and insulators without moments, the bulk modulus was typically 6% from the measured one (167 crystals), and the shear modulus 4%, mostly too high (57)."}, "notes": ["The constants are the independent ones, in Voigt's notation.", "The first three moduli are a polycrystal's, as Hill's means of Reuss's and Voigt's bounds, and they give the sound speeds and the Debye temperature. The hydrostatic bulk modulus is a single crystal's, in the limit of zero pressure. The minimum conductivity is Cahill's estimate of what vibrations alone would carry in the same solid fully disordered, at high temperature, and isn't the crystal's.", "An elastically stable crystal can still have unstable vibrations.", "With 4f held in the core, any softening from those electrons' order or their response to a strain is left out. In our tests on 19 such crystals of trivalent lanthanides, eight of them elements, the bulk modulus was typically 4% from the measured one.", "The values leave out spin–orbit coupling.", "The remaining notes are on the crystal's structure and ground state.", "Nd is calculated as trivalent, with its 4f electrons held in the core, so their moment and levels are left out. Its PAW file is pslibrary's, regenerated with an added f projector that was set by agreement with VASP.", "The gap in r²SCAN is usually too narrow, but the 4f levels that are left out, above all Pr's and Tb's, can really lie inside a wide gap, and make the real one narrower still.", "The ground state's values with spin–orbit coupling are our DFT code's without it, plus the changes that VASP finds in r²SCAN, since our DFT code can't add it with our PAW files that hold 4f electrons in the core."], "caution": "The crystal's structure or ground state is in some doubt; see the notes after the results.", "structure": {"cell": {"a": 8.6}, "sites": [["Ba", "8c", 0.25, 0.25, 0.25], ["Nd", "4a", 0, 0, 0], ["Sb", "4b", 0.5, 0.5, 0.5], ["O", "24e", 0.2688, 0, 0]], "relaxed_in": "r²SCAN", "starting_structure": "a calculated one from the Materials Project"}, "values": {"bulk_modulus_GPa": 137, "shear_modulus_GPa": 69.8, "young_modulus_GPa": 179, "poisson_ratio": 0.28, "elastically_stable": true, "elastic_constants_GPa": {"C11": 278, "C12": 66.7, "C44": 52.5}, "density_g_per_cm3": 6.65, "hydrostatic_bulk_modulus_GPa": 137, "bulk_modulus_bounds_GPa": [137, 137], "shear_modulus_bounds_GPa": [65.8, 73.8], "universal_anisotropy_index": 0.61, "bulk_over_shear_modulus": 1.97, "young_moduli_along_x_y_z_GPa": [252, 252, 252], "linear_compressibilities_along_x_y_z_per_TPa": [2.43, 2.43, 2.43], "longitudinal_sound_speed_km_per_s": 5.88, "transverse_sound_speed_km_per_s": 3.24, "mean_sound_speed_km_per_s": 3.61, "debye_temperature_K": 427, "minimum_lattice_thermal_conductivity_W_per_m_K": 1.1}, "ground_state": {"method": "r²SCAN", "program": "our DFT code", "energy_above_hull_meV_per_atom": 5, "magnetic_order_without_4f_moments": "none"}, "notes_on_the_results": {"notes": ["The remaining notes are on the crystal's structure and ground state.", "The crystal lies 5 meV per atom above another structure of this formula, one from the Materials Project in space group R-3."]}, "run_times": {"this_property": ["Our DFT code, r²SCAN relaxation in a fixed cell for the elastic constants, 3 runs (10 atoms, 5×5×5 k-mesh): from 10 s (2 steps) to 23 s (4 steps) on 4 vCPUs (AMD EPYC), summing to 53 s."]}}